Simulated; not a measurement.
{"formula": "TlNbV2O8", "space_group": "Pnma", "property": "band gap", "method": {"name": "HSE06, without phonons or spin–orbit coupling, but for the values that name the coupling", "program": "dft", "known_error": "In our tests on 25 oxides of early transition metals to which it gave 2 to 4 eV, HSE06 missed the measured gap, mostly an edge of absorption, by 0.4 eV on average, and was usually too wide."}, "notes": ["HSE06's band edges were sought on its k-mesh, at points where the ground state's bands lie at or near their edges, and where its own levels pointed to a narrower gap. So a place that symmetry doesn't fix is usually taken from those bands, and is only rough.", "The change that spin–orbit coupling makes to the gap is from HSE06 made self-consistent with it.", "Coordinates of k are in the reciprocal axes of the conventional cell."], "structure": {"cell": {"a": 14.989, "b": 5.604, "c": 8.98}, "sites": [["Tl", "4c", 0.0971, 0.25, 0.0611], ["Nb", "4c", 0.1593, 0.25, 0.5038], ["V", "4c", 0.339, 0.25, 0.2537], ["V", "4c", 0.4386, 0.25, 0.8153], ["O", "4c", 0.0356, 0.25, 0.5822], ["O", "4c", 0.2805, 0.25, 0.4227], ["O", "4c", 0.445, 0.25, 0.2865], ["O", "4c", 0.4597, 0.25, 0.6367], ["O", "8d", 0.1237, 0.0043, 0.357], ["O", "8d", 0.1893, 0.0013, 0.6505]], "relaxed_in": "r²SCAN", "starting_structure": "a calculated one from the Materials Project"}, "values": {"band_gap_eV": 3.62, "gap_type": "direct", "valence_top_at": "near k = (0, 0.22, 0)", "conduction_bottom_at": "near k = (0, 0.22, 0)", "least_direct_gap_eV": 3.62, "band_gap_with_spin_orbit_eV": 3.62, "least_direct_gap_with_spin_orbit_eV": 3.62}, "ground_state": {"method": "r²SCAN", "program": "dft", "energy_above_hull_meV_per_atom": 0, "band_gap_eV": 2.82, "band_gap_with_spin_orbit_eV": 2.81, "magnetic_order": "none"}, "notes_on_the_results": {"notes": ["The valence bands are as high at Γ, to within 0.01 eV."]}, "run_times": {"this_property": ["HSE06 single point with band energies (48 atoms, 18 k-points, bands at 9 k-points): 61 s on 32 vCPUs (AMD EPYC).", "HSE06 single point with band energies (48 atoms, 6 k-points, bands at 2 k-points): 38 s on 16 vCPUs (AMD EPYC).", "HSE06+SOC single point with band energies (48 atoms, 6 k-points, bands at 2 k-points): 3.0 min on 32 vCPUs (AMD EPYC).", "Together these used 2.3 vCPU-hours."]}}